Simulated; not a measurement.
{"formula": "CoNi2Pt", "space_group": "I4/mmm", "property": "plasma frequency and Fermi velocity", "method": {"name": "r²SCAN", "program": "The DFT code and BoltzTraP2 26.3.1", "known_error": "In our tests on 28 metals, its plasma frequencies missed the measured ones by 13% in the median and were mostly too high, most of all in the magnets Fe and FeSn, at 1.7 and 2.6 times the measured."}, "notes": ["BoltzTraP2 interpolated the bands from 905 irreducible k-points. The sums over the Fermi surface are at 300 K, without spin–orbit coupling. The plasma frequency is Drude's, unscreened. All electrons are taken to have one mean free path λ, which isn't calculated. Correlations that make electrons heavier are left out.", "These are the figures of the magnetic order that is given, and can change much with that order.", "The remaining notes are on the crystal's structure and ground state.", "r²SCAN puts the magnetic metals Cr, Fe and Co too low in energy beside many of their compounds, so one that has been made can seem unstable, most of all where that element is among its competing phases.", "r²SCAN can give a metal moments that are too large, or that the real one lacks, and can choose the wrong order."], "caution": "The crystal's structure or ground state is in some doubt; see the notes after the results.", "structure": {"cell": {"a": 3.62, "c": 7.29}, "sites": [["Co", "2a", 0, 0, 0], ["Ni", "4d", 0, 0.5, 0.25], ["Pt", "2b", 0, 0, 0.5]], "relaxed_in": "r²SCAN", "starting_structure": "a calculated one from the Alexandria database"}, "values": {"plasma_frequency_eV": 6.34, "rms_fermi_velocity_1e5_m_per_s": 4.18, "resistivity_times_mean_free_path_1e-16_ohm_m2": 6.44, "lowest_plasma_frequency_eV": 6.32, "highest_plasma_frequency_eV": 6.35, "resistivity_times_mean_free_path_along_best_axis_1e-16_ohm_m2": 6.35, "resistivity_times_mean_free_path_along_worst_axis_1e-16_ohm_m2": 6.64, "spin_polarisation_of_current_percent": 31}, "ground_state": {"method": "r²SCAN", "program": "dft", "energy_above_hull_meV_per_atom": 34, "magnetic_order": "ferromagnetic"}, "notes_on_the_results": {"notes": ["The plasma frequency is 6.35 eV in the ab plane and 6.32 along c, with a root mean square of 6.34.", "The resistivity times λ is 6.35 × 10⁻¹⁶ Ω m² in the ab plane and 6.64 along c, with a harmonic mean of 6.44.", "The mean plasma frequency is 5.13 eV for the majority spin and 3.73 eV for the minority spin, which add in squares. In these sums the two spins have 0.15 and 0.91 states per eV and atom, with root-mean-square velocities of 9.09 and 2.65 × 10⁵ m/s. With one relaxation time, the current's spin polarisation is 31%, in favour of the majority spin.", "The remaining notes are on the crystal's structure and ground state.", "Another structure of this formula, one from Alexandria in space group I-4m2, lies 16 meV per atom below the crystal."]}, "run_times": {"this_property": ["r²SCAN single point with band energies, 6 runs (4 atoms, 4,500 k-points, spin-polarised): from 11 s to 23 s (both of those: bands at 320 k-points) on 16 vCPUs (Intel Xeon), summing to 1.8 min.", "BoltzTraP2, band interpolation and Boltzmann transport, 3 runs (4 atoms): from 23 s (10 bands, 380 irreducible k-points) to 24 s (11 bands, 905 irreducible k-points) on 4 vCPUs (AMD EPYC), summing to 71 s.", "Together these used 34 vCPU-minutes."]}}